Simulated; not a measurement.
{"formula": "CaZn5", "space_group": "P6/mmm", "property": "surface energy and work function", "of": {"face": "(1 0 -1 1)", "terminations": ["half a plane of Zn, with Zn at 0.52 Å and Zn at 1.03 Å beneath it as cut", "half a plane of Zn, with CaZn2 at 1.03 Å beneath it as cut"]}, "method": {"name": "r²SCAN on a slab", "program": "dft", "known_error": "In our r²SCAN tests, work functions were 0.2 eV too low on average and up to 0.7 (37 faces of 16 crystals), and five elements' mean surface energies within 21% of measurement; compounds' are untested."}, "notes": ["The surface stress is rough: in our test on one face of a metal, it went from 0.8 to 1.9 N/m with the mesh and the thickness.", "The cut leaves half of one plane on each side, and a face that ends in a whole plane can have very different values.", "The cut breaks 28.8 Zn–Zn (2.59 to 3.07 Å) and 25.7 Ca–Zn (3.07 to 3.38 Å) bonds per nm², for the two new faces together.", "The slab's two sides differ, so its energy and stress are their means, and any pair of numbers is in the order of the terminations.", "The slab is bare and stoichiometric. A learned potential (PET-OMat) chose its cut and starting positions, from which r²SCAN relaxed it, with its middle held. A reconstruction may have been missed, and no other thickness was tried."], "values": {"mean_surface_energy_J_per_m2": 1.14, "work_function_eV": [4.22, 3.66], "mean_tensile_surface_stress_averaged_over_directions_N_per_m": 1.0, "outer_atoms_move_out_from_slab_middle_A": [{"Zn": -0.18}, {"Zn": -0.23}]}, "structure": {"cell": {"a": 5.317, "c": 4.169}, "sites": [["Ca", "1a", 0, 0, 0], ["Zn", "2c", "1/3", "2/3", 0], ["Zn", "3g", 0.5, 0, 0.5]], "relaxed_in": "r²SCAN", "starting_structure": "a calculated one from the Materials Project", "slab": {"atoms": 60, "thickness_A": 15.5, "surface_cell": {"a": 6.76, "b": 10.11, "gamma": 75.3}}}, "ground_state": {"method": "r²SCAN", "program": "dft", "energy_above_hull_meV_per_atom": 0, "magnetic_order": "none"}, "notes_on_the_results": {"notes": ["Another cut of this face gives 1.16 J/m², as the mean of its two sides.", "Another cut of this face gives 1.16 J/m²."]}, "run_times": {"this_property": ["The learned potential PET-OMat, first guess at the structure, which DFT may not use (6 atoms): 11 s on 4 vCPUs (AMD EPYC).", "The learned potential PET-OMat, screening and relaxations of candidate slabs, 4 runs (at most 112 atoms): from 30 s (1 face) to 2.6 min (12 faces) on 16 vCPUs, summing to 5.0 min.", "r²SCAN relaxation in a fixed cell, 7 runs (cell with vacuum): from 18 s (24 atoms, 49 k-points, 4 steps) to 2.5 min (60 atoms, 24 k-points, 4 steps) on 16 vCPUs (AMD EPYC), summing to 7.1 min.", "r²SCAN single point, 9 runs: from 15 s (24 atoms, 121 k-points, cell with vacuum) to 3.3 min (60 atoms, 48 k-points, cell with vacuum) on 16 vCPUs (AMD EPYC), summing to 10 min.", "r²SCAN single point, 3 runs (6 atoms): from 16 s (1,936 k-points) to 53 s (2,541 k-points) on 4 vCPUs (AMD EPYC), summing to 1.8 min.", "Together these used 6.1 vCPU-hours.", "These runs were for 7 cuts of its faces together."]}}